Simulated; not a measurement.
{"formula": "MoRhP", "space_group": "Pnma", "property": "Bader charges", "method": {"name": "r²SCAN, with Bader's analysis of the density", "program": "our DFT code", "known_error": "In our tests on over 100 crystals, our DFT code's and VASP's mean charges of an element differed by 0.01 e in the median, and by about 0.3 e at most, in perchlorates, where our DFT code's match a calculation with all the electrons."}, "notes": ["A Bader charge is not an oxidation state: in a salt it's usually smaller, and in an alloy it also counts how the atoms share the space.", "Our own script averages the atoms' charges, and gives any maximum of the density on a bond between two like atoms of a non-metal or metalloid to those atoms.", "Electrons between the atoms, as in an electride, count as an atom's unless the density has a maximum there."], "values": {"mean_charges_e": {"Mo": 0.86, "Rh": -0.37, "P": -0.49}, "mean_basin_volumes_Å3": {"Mo": 13.5, "Rh": 14.3, "P": 12.8}}, "structure": {"cell": {"a": 5.947, "b": 3.919, "c": 6.978}, "sites": [["Mo", "4c", 0.0332, 0.25, 0.1638], ["Rh", "4c", 0.1374, 0.25, 0.5725], ["P", "4c", 0.2488, 0.25, 0.8852]], "relaxed_in": "r²SCAN", "starting_structure": "a calculated one from the Materials Project"}, "ground_state": {"method": "r²SCAN", "program": "our DFT code", "energy_above_hull_meV_per_atom": 16, "magnetic_order": "none"}, "run_times": {"this_property": ["Our DFT code, r²SCAN single point with Bader charges (12 atoms, 540 k-points): 56 s on 4 vCPUs (AMD EPYC)."]}}